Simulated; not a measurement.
{"formula": "RbTlGeSe2S", "space_group": "C2/m", "property": "spin–orbit splittings at the band edges", "method": {"name": "r²SCAN with spin–orbit coupling", "program": "dft", "known_error": "In our tests on 11 semiconductors with no atom heavier than tellurium, r²SCAN's split-off energies were typically 5% under the measured ones (in Carrier and Wei, arXiv:cond-mat/0403409), while its gaps are usually too narrow, and its spin splittings have had only one test against measurement (Sakano et al., arXiv:1205.3005)."}, "notes": ["The bands, and so the gap, were made self-consistent with spin–orbit coupling, with no atom moved.", "The crystal has an inversion, which with time reversal keeps every level twofold, so no band's spins are split.", "Coordinates of k are in the reciprocal axes of the conventional cell.", "The remaining notes are on the crystal's structure and ground state.", "The gap in r²SCAN+rVV10 is typically 20 to 30% too narrow, by our tests."], "values": {"r²SCAN_gap_without_the_coupling_eV": 1.81, "r²SCAN_gap_with_the_coupling_eV": 1.77, "valence_top_at": "near k = (0.49, 0.47, −0.09)", "conduction_bottom_at": "near k = (0, 0, 0.29)", "valence_spin_splitting_meV": 0, "valence_spin_splitting_coefficient_α_eV_Å": 0, "conduction_spin_splitting_meV": 0, "conduction_spin_splitting_coefficient_α_eV_Å": 0}, "structure": {"cell": {"a": 13.204, "b": 6.858, "c": 9.783, "beta": 124.95}, "sites": [["Rb", "4i", 0.2176, 0, 0.8372], ["Tl", "4i", 0.397, 0, 0.6133], ["Ge", "4i", 0.1129, 0, 0.1852], ["Se", "4i", 0.1021, 0, 0.4118], ["Se", "4i", 0.3119, 0, 0.2507], ["S", "4g", 0, 0.2445, 0]], "relaxed_in": "r²SCAN+rVV10", "starting_structure": "a calculated one from the Open Quantum Materials Database"}, "ground_state": {"method": "r²SCAN+rVV10", "program": "dft", "energy_above_hull_meV_per_atom": 0, "magnetic_order": "none"}, "notes_on_the_results": {"notes": ["Without the coupling, neither edge is a threefold level that lies clear of the other bands, so no split-off energy is given.", "The remaining notes are on the crystal's structure and ground state.", "The crystal's relaxation began in space group P-1 with 12 atoms in the primitive cell, and ended within 0.03 Å of the higher symmetry of space group C2/m."]}, "run_times": {"this_property": ["r²SCAN single point (12 atoms, 36 k-points): 17 s on 4 vCPUs (Intel Xeon).", "r²SCAN single point (12 atoms, 120 k-points): 19 s on 16 vCPUs (Intel Xeon).", "r²SCAN single point with band energies, 2 runs (12 atoms, 36 k-points): 20 s (bands at 130 k-points) and 21 s (bands at 61 k-points) on 16 vCPUs.", "r²SCAN single point with band energies (12 atoms, 36 k-points, bands at 15 k-points): 20 s on 4 vCPUs (Intel Xeon).", "r²SCAN+SOC single point with band energies (12 atoms, 36 k-points, with a search for the band edges over many further k-points): 27 s on 16 vCPUs (Intel Xeon).", "Together these used 26 vCPU-minutes."]}}